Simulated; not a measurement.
{"formula": "C9H13EuN4O9", "space_group": "P-1", "property": "Bader charges", "method": {"name": "r²SCAN+rVV10, with Bader's analysis of the density", "program": "our DFT code", "known_error": "In our tests on over 100 crystals, our DFT code's and VASP's mean charges of an element differed by 0.01 e in the median, and by about 0.3 e at most, in perchlorates, where our DFT code's match a calculation with all the electrons."}, "notes": ["Sites are numbered by element in the order of the structure's list, and are given only where an element's atoms differ by 0.05 e or more.", "A Bader charge is not an oxidation state: in a salt it's usually smaller, and in an alloy it also counts how the atoms share the space.", "Our own script averages the atoms' charges, and gives any maximum of the density on a bond between two like atoms of a non-metal or metalloid to those atoms.", "Electrons between the atoms, as in an electride, count as an atom's unless the density has a maximum there.", "The remaining notes are on the crystal's structure and ground state.", "r²SCAN can make the volume of a compound of divalent Eu 5% too small. It also binds trivalent Eu too weakly, by about 0.6 eV for each Eu atom beyond its usual error, in our test against measurement."], "caution": "The crystal's structure or ground state is in some doubt; see the notes after the results.", "structure": {"cell": {"a": 7.798, "b": 9.658, "c": 10.328, "alpha": 117.95, "beta": 106.82, "gamma": 94.99}, "sites": [["Eu", "2i", 0.215, 0.2074, 0.3083], ["C", "2i", 0.0087, 0.5846, 0.2715], ["C", "2i", 0.0187, 0.1941, 0.9522], ["C", "2i", 0.0504, 0.7022, 0.2352], ["C", "2i", 0.0632, 0.3131, 0.905], ["C", "2i", 0.1379, 0.5956, 0.4164], ["C", "2i", 0.1495, 0.5447, 0.8281], ["C", "2i", 0.2207, 0.4425, 0.0048], ["C", "2i", 0.2666, 0.5577, 0.9664], ["C", "2i", 0.4322, 0.6917, 0.0735], ["O", "2i", 0.0747, 0.1197, 0.4471], ["O", "2i", 0.1244, 0.8702, 0.8244], ["O", "2i", 0.1341, 0.9146, 0.1294], ["O", "2i", 0.1378, 0.2108, 0.0741], ["O", "2i", 0.1569, 0.4666, 0.4136], ["O", "2i", 0.2213, 0.7372, 0.535], ["O", "2i", 0.4416, 0.0829, 0.4067], ["O", "2i", 0.4442, 0.3856, 0.5771], ["O", "2i", 0.4966, 0.2759, 0.2595], ["N", "2i", 0.3287, 0.1446, 0.7212], ["N", "2i", 0.3422, 0.1048, 0.8283], ["N", "2i", 0.4695, 0.272, 0.7792], ["N", "2i", 0.4903, 0.2047, 0.9586], ["H", "2i", 0.0385, 0.8491, 0.5415], ["H", "2i", 0.1473, 0.1191, 0.5423], ["H", "2i", 0.1551, 0.9093, 0.936], ["H", "2i", 0.1719, 0.8043, 0.3147], ["H", "2i", 0.1778, 0.6361, 0.7988], ["H", "2i", 0.2045, 0.9532, 0.8203], ["H", "2i", 0.3078, 0.4525, 0.1131], ["H", "2i", 0.4285, 0.9684, 0.3417], ["H", "2i", 0.3858, 0.7322, 0.6769], ["H", "2i", 0.4469, 0.5006, 0.6331], ["H", "2i", 0.4606, 0.3482, 0.6535], ["H", "2i", 0.4285, 0.8628, 0.5604], ["H", "2i", 0.4954, 0.2394, 0.1523]], "relaxed_in": "r²SCAN+rVV10", "starting_structure": "a measured one from the Crystallography Open Database"}, "values": {"mean_charges_e": {"Eu": 2.25, "C": 0.49, "O": -1.27, "N": -0.46, "H": 0.51}, "charges_of_unlike_sites_e": {"C1": -0.02, "C2": 1.73, "C3": -0.02, "C4": 0.01, "C5": 1.74, "C6": -0.03, "C7": -0.01, "C8": 0.02, "C9": 1.01, "O1": -1.27, "O2": -1.26, "O3": -1.29, "O4": -1.28, "O5": -1.28, "O6": -1.27, "O7": -1.22, "O8": -1.27, "O9": -1.29, "N1": -0.18, "N2": -0.17, "N3": -0.76, "N4": -0.73, "H1": 0.63, "H2": 0.64, "H3": 0.61, "H4": 0.08, "H5": 0.13, "H6": 0.64, "H7": 0.09, "H8": 0.6, "H9": 0.65, "H10": 0.63, "H11": 0.63, "H12": 0.64, "H13": 0.64}, "mean_basin_volumes_Å3": {"Eu": 14.9, "C": 8.2, "O": 15.9, "N": 12.6, "H": 2.7}}, "ground_state": {"method": "r²SCAN+rVV10", "program": "our DFT code", "energy_above_hull_meV_per_atom": 157, "magnetic_order": "ferromagnetic", "kind_of_order_is_decided_in_this_method": false}, "notes_on_the_results": {"notes": ["The remaining notes are on the crystal's structure and ground state.", "Its Eu has a moment of about 6 μB, which marks it as trivalent, or nearly so. The real trivalent ion has no moment in its ground state, since its orbital moment, which is left out here, cancels its spin. r²SCAN+rVV10 also puts its one empty majority-spin 4f level at or just above the Fermi level, which closes any real gap or makes it far too narrow.", "The magnetic order is undecided, since the lowest states are too close to rank with confidence.", "The ground state's Fermi level lies about 0.1 eV below a gap of about 3.1 eV, with 2 holes between them for every 72 atoms. A functional without exact exchange, or a high symmetry, can spread out a carrier that the real crystal traps. r²SCAN puts europium's filled 4f states too high, which often closes a gap, and then makes its magnetic order unreliable. In that functional the crystal's electrons nearly fill whole bands, so the real one may well be a semiconductor.", "r²SCAN+rVV10 can choose the wrong magnetic order in a metal."]}, "run_times": {"this_property": ["Our DFT code, r²SCAN+rVV10 single point with Bader charges (72 atoms, 192 k-points, spin-polarised): 28 min on 16 vCPUs (AMD EPYC)."]}}